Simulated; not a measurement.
{"formula": "HgZnTe2", "space_group": "Pmc2_1", "property": "electronic permittivity and Born charges", "method": {"name": "HSE06 perturbation theory, with the ions held, on the structure from r²SCAN+rVV10", "program": "dft", "known_error": "In our tests of HSE06 on 19 crystals without moments, the electronic permittivity was typically 2% from the measured one, and at worst 35% too low."}, "notes": ["The structure's stability wasn't tested in HSE06.", "The remaining notes are on the crystal's structure and ground state.", "The ground state's two gaps alone don't show whether spin–orbit coupling has inverted the bands.", "Without spin–orbit coupling, a narrow gap in r²SCAN+rVV10 of a compound of Sb, Te, Hg or Tl can be too wide as well as too narrow.", "With spin–orbit coupling a gap in r²SCAN+rVV10 is usually too narrow, unless the bands are inverted, so it needn't be nearer the real one than the gap without."], "caution": "Some of these results are doubtful; see the notes after them.", "values": {"electronic_permittivity": null, "refractive_index": null, "principal_refractive_indices": null, "birefringence": null, "reflectance_below_the_gap": null, "electronic_polarisability_Å3_per_formula_unit": null, "electronic_permittivity_tensor": null, "born_charges_e": null}, "structure": {"cell": {"a": 4.421, "b": 7.71, "c": 7.327}, "sites": [["Hg", "2a", 0, 0.1731, 0], ["Zn", "2b", 0.5, 0.3364, 0.4907], ["Te", "2a", 0, 0.1769, 0.3834], ["Te", "2b", 0.5, 0.3497, 0.8512]], "relaxed_in": "r²SCAN+rVV10", "starting_structure": "a calculated one from the Alexandria database"}, "ground_state": {"method": "r²SCAN+rVV10", "program": "dft", "energy_above_hull_meV_per_atom": 13, "magnetic_order": "none"}, "notes_on_the_results": {"notes": ["The numbers that follow are only as calculated, and are too unsure to count as results. The response to a field didn't converge with the k-points of our usual mesh, and no finer one was run. The DFT code puts the error of ε∞ at 0.78.", "Electronic permittivity ε∞, with the ions held: 8.60 along a, 8.72 along b and 8.90 along c, with a mean of 8.74. Well below the gap and above the vibrations, the mean gives a refractive index of 2.956, and the birefringence is 0.050.", "Born charges in e, as means over directions: Hg +2.57, Zn +2.04, Te1 −2.24, Te2 −2.37.", "Where the gap without exact exchange is narrow or closed, as it is here, HSE06's electronic permittivity can be far off.", "Spin–orbit coupling may invert the bands, and these values, which leave it out, could then be far off.", "The remaining notes are on the crystal's structure and ground state.", "Another structure of this formula, one built by analogy in space group I-42d, lies 10 meV per atom below the crystal."]}, "run_times": {"this_property": ["HSE06 single point (8 atoms, 45 k-points): 44 s on 16 vCPUs (Intel Xeon).", "HSE06 DFPT permittivity and Born charges with their ground state (8 atoms, 45 k-points, 768-point k-mesh for the field's response in a reduced basis, 12-point k-mesh for the exact exchange in that response): 15 min on 32 vCPUs (AMD EPYC).", "Together these used 8.3 vCPU-hours."]}}